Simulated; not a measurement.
{"formula": "NiTiMoO6", "space_group": "P4_2nm", "property": "relaxed structure and formation energy", "method": {"name": "r²SCAN+U (U = 2.4 eV on Ni, 1.4 eV on Ti and 2.7 eV on Mo)", "program": "dft", "known_error": "On oxides and halides with a U in our tests, it missed measured formation enthalpies by 0.03 eV per atom and volumes by 1% on average. Its competing phases and elements may have used any of our builds. Put on one zero, their energies agreed within 0.13 meV per atom in nine of ten, but about one magnetic run in fifty ended in another state."}, "notes": ["A learned potential took the relaxation's first steps, and DFT finished it. No distortion of lower symmetry was looked for, except any that an order of spins or orbitals brings, so the crystal may be unstable against one.", "The hull is built from a list of measured and predicted phases of these elements, in the same method. Most of those were relaxed by a learned potential and then loosely by DFT, which in a few left the potential's cell as it was.", "The energies of the metals with a U, and of O₂, F₂ and Cl₂, each have a shift that is fitted to measured formation enthalpies.", "A label such as O1 counts that element's sites, in the structure's order.", "The formation energy is relative to Ni's fitted energy, Ti's fitted energy, Mo's fitted energy and O₂'s fitted energy.", "Our list of phases has no other structure of this formula, so none was compared.", "Its gap is called direct or indirect in the zone of the magnetic cell, which is twice as large as the crystal's primitive cell and folds its bands.", "In our tests on oxides of divalent Mn or Ni, the gap in r²SCAN with a U was mostly too narrow, by up to 1.8 eV.", "r²SCAN+U can choose the wrong magnetic order, or give one to a crystal that really has none."], "structure": {"cell": {"a": 4.645, "c": 8.86}, "sites": [["Ni", "2a", 0, 0, 0], ["Ti", "2a", 0, 0, 0.3286], ["Mo", "2a", 0, 0, 0.6661], ["O", "4c", 0.189, 0.189, 0.5027], ["O", "4c", 0.2018, 0.2018, 0.82], ["O", "4c", 0.2061, 0.2061, 0.1729]], "relaxed_in": "r²SCAN+U (U = 2.4 eV on Ni, 1.4 eV on Ti and 2.7 eV on Mo)", "before_relaxation": {"source": "a calculated one from the Alexandria database", "space_group": "P4_2nm", "cell": {"a": 4.71, "c": 8.944}, "sites": [["Ni", "2a", 0, 0, 0], ["Ti", "2a", 0, 0, 0.3276], ["Mo", "2a", 0, 0, 0.6661], ["O", "4c", 0.189, 0.189, 0.502], ["O", "4c", 0.2024, 0.2024, 0.8206], ["O", "4c", 0.2047, 0.2047, 0.1743]]}}, "values": {"formation_energy_eV_per_atom": -2.205, "energy_above_hull_meV_per_atom": 57, "band_gap_eV": 1.82, "gap_is_direct": false, "least_direct_gap_eV": 1.86, "density_g_per_cm3": 5.19, "volume_Å3_per_atom": 10.62, "magnetic_order": "antiferromagnetic", "kind_of_order_is_decided_in_this_method": true, "net_moment_μB_per_formula_unit": 0.0, "dimensions_of_bonding": 3, "is_polar": true, "nearest_neighbours_Å": {"Mo–O": 1.9, "Ti–O": 1.93, "Ni–O": 2.04}, "neighbours": {"Ni": "6 O (4 at 2.04 and 2 at 2.07 Å) [NiO₆ octahedron, angles 79 to 99°]", "Ti": "6 O (2 at 1.93, 2 at 1.96 and 2 at 1.98 Å) [TiO₆ octahedron, angles 78 to 97°]", "Mo": "6 O (2 at 1.90, 2 at 1.91 and 2 at 1.93 Å) [MoO₆ octahedron, angles 81 to 95°]", "O1": "1 Mo at 1.91 Å, 1 Ti at 1.98 Å and 1 Ni at 2.04 Å", "O2": "1 Mo at 1.90 Å, 1 Ti at 1.96 Å and 1 Ni at 2.07 Å", "O3": "1 Mo at 1.93 Å, 1 Ti at 1.93 Å and 1 Ni at 2.04 Å"}, "shortest_distances_of_other_pairs_Å": {"Ni–Ti": 2.91, "Ni–Mo": 2.96, "Ti–Mo": 2.99}, "lowest_mixture_of_other_formulas": [{"formula": "NiMoO4", "space_group": "P2/c", "share_of_atoms": 0.667, "formation_energy_eV_per_atom": -1.743, "structure_is_from": "the Materials Project"}, {"formula": "TiO2", "space_group": "I4_1/amd", "share_of_atoms": 0.333, "formation_energy_eV_per_atom": -3.301, "structure_is_from": "the Materials Project"}], "energy_above_that_mixture_meV_per_atom": 57}, "notes_on_the_results": {"notes": ["Through its 6 O, Ni shares edges with 1 Ti and 1 Mo, and corners with 4 Ti and 4 Mo. Through its 6 O, Ti shares edges with 1 Ni and 1 Mo, and corners with 4 Ni and 4 Mo. Through its 6 O, Mo shares edges with 1 Ni and 1 Ti, and corners with 4 Ni and 4 Ti.", "The TiO₂ in the mixture lies 8 meV per atom below its usual form, which is in space group P4_2/mnm (COD 9001681).", "Occupations of the d shells' natural orbitals, out of 1 for each spin, with U = 2.7 eV on Mo and 2.4 eV on Ni and 1.4 eV on Ti: Ni, majority 1.00, 0.99 × 3, 0.98 and minority 0.99 × 3, 0.15, 0.14; Ti, 0.30, 0.28, 0.17 × 2, 0.14 in both spins; Mo, majority 0.42, 0.41, 0.38, 0.37, 0.33 and minority 0.42, 0.41, 0.38, 0.37, 0.31."]}, "run_times": {"relaxation_and_ground_state": ["The learned potential PET-OMat, first guess at the structure, which DFT may not use (18 atoms): 9 s on 4 vCPUs (AMD EPYC).", "r²SCAN+U single point, 8 runs: from 10 s (18 atoms, 75 k-points, light settings) to 36 s (18 atoms, 192 k-points, spin-polarised) on 4 vCPUs (AMD EPYC), summing to 3.1 min.", "r²SCAN+U single point, 5 runs (spin-polarised): from 17 s (36 atoms, 32 k-points, light settings) to 84 s (36 atoms, 96 k-points) on 16 vCPUs (AMD EPYC), summing to 2.7 min.", "r²SCAN+U relaxation (18 atoms, 75 k-points, spin-polarised, 6 steps): 17 s on 16 vCPUs (AMD EPYC).", "r²SCAN+U single point with band energies, 2 runs (36 atoms, 96 k-points, spin-polarised): 57 s (bands at 10 k-points) and 2.4 min (bands at 70 k-points) on 16 vCPUs (AMD EPYC).", "Together these used 1.9 vCPU-hours."]}}